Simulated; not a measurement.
{"formula": "Bi4(Te2O10)(IO3)2Cl2", "space_group": "Cc", "property": "spin–orbit splittings at the band edges", "method": {"name": "r²SCAN with spin–orbit coupling", "program": "dft", "known_error": "In our tests on 11 semiconductors with no atom heavier than tellurium, r²SCAN's split-off energies were typically 5% under the measured ones (in Carrier and Wei, arXiv:cond-mat/0403409), while its gaps are usually too narrow, and its spin splittings have had only one test against measurement (Sakano et al., arXiv:1205.3005)."}, "notes": ["The bands, and so the gap, were made self-consistent with spin–orbit coupling, with no atom moved.", "Coordinates of k are in the reciprocal axes of the conventional cell.", "The remaining notes are on the crystal's structure and ground state.", "With spin–orbit coupling a gap in r²SCAN is usually too narrow, so it needn't be nearer the real one than the gap without."], "caution": "The crystal's structure or ground state is in some doubt; see the notes after the results.", "structure": {"cell": {"a": 22.035, "b": 5.305, "c": 15.172, "beta": 103.98}, "sites": [["Bi", "4a", 0, 0.1277, 0], ["Bi", "4a", 0.0346, 0.2074, 0.2636], ["Bi", "4a", 0.3006, 0.1917, 0.6569], ["Bi", "4a", 0.3333, 0.1286, 0.9155], ["Te", "4a", 0.3979, 0.3202, 0.2925], ["Te", "4a", 0.4391, 0.1817, 0.1188], ["I", "4a", 0.143, 0.2498, 0.7208], ["I", "4a", 0.1737, 0.2962, 0.0236], ["Cl", "4a", 0.0603, 0.3851, 0.448], ["Cl", "4a", 0.2772, 0.4282, 0.4584], ["O", "4a", 0.0105, 0.097, 0.6474], ["O", "4a", 0.114, 0.071, 0.8077], ["O", "4a", 0.1157, 0.1385, 0.0711], ["O", "4a", 0.1334, 0.4438, 0.2664], ["O", "4a", 0.1995, 0.4727, 0.6125], ["O", "4a", 0.2256, 0.1821, 0.7636], ["O", "4a", 0.236, 0.0643, 0.055], ["O", "4a", 0.3252, 0.118, 0.2578], ["O", "4a", 0.3532, 0.3847, 0.8071], ["O", "4a", 0.364, -0.0018, 0.0749], ["O", "4a", 0.3922, 0.4467, 0.1687], ["O", "4a", 0.412, 0.168, 0.4099], ["O", "4a", 0.4215, 0.3251, 0.9994], ["O", "4a", 0.4463, 0.056, 0.2427], ["O", "4a", 0.4768, 0.4816, 0.3381], ["O", "4a", 0.4917, 0.0908, 0.6068]], "relaxed_in": "r²SCAN", "starting_structure": "a measured one from the Crystallography Open Database"}, "values": {"r²SCAN_gap_without_the_coupling_eV": 3.53, "r²SCAN_gap_with_the_coupling_eV": 3.11, "valence_top_at": "near k = (0.06, 0.06, 0)", "conduction_bottom_at": "near k = (0.4, 0.24, 0.08)", "valence_spin_splitting_meV": 1, "valence_spin_splitting_coefficient_α_eV_Å": "under 0.05", "conduction_spin_splitting_meV": 130}, "ground_state": {"method": "r²SCAN", "program": "dft", "energy_above_hull_meV_per_atom": 0, "magnetic_order": "none"}, "notes_on_the_results": {"notes": ["Without the coupling, neither edge is a threefold level that lies clear of the other bands, so no split-off energy is given.", "Spins at the valence edge: the band's two branches lie within 1 meV of each other. Near Γ they have no splitting that is linear in k, or one with a coefficient under 0.05 eV Å. The fit gives about 0.028, which is too small to be resolved here.", "Spins at the conduction edge: the band's two branches lie 132 meV apart. The edge is a valley away from the k-points at which time reversal makes them meet, so it has no linear coefficient. Of such points the band comes nearest to the edge at Γ, 76 meV higher, near which its branches part by 2αk, with α of 0.59 eV Å along [0 1 0], 0.14 roughly along [1 0 1], and next to nothing at right angles to both.", "The remaining notes are on the crystal's structure and ground state.", "The ground state's band edges weren't searched for again with spin–orbit coupling, so its gap with that may be too wide.", "Without spin–orbit coupling, a wide gap in r²SCAN of an oxide of Bi is typically within about 10% of the measured edge of absorption."]}, "run_times": {"this_property": ["r²SCAN+SOC single point with band energies (52 atoms, 15 k-points, with a search for the band edges over many further k-points): 6.5 min on 16 vCPUs (AMD EPYC)."]}}